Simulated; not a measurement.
{"formula": "LuNiAl2", "space_group": "Cmcm", "property": "optical response and colour of a metal", "method": {"name": "r²SCAN", "program": "dft", "known_error": "In our tests on 21 metals, its reflectance near 633 nm missed the measured one by 4 percentage points in the median, but by 19 to 28 in copper, TiN and AuAl₂, and in an earlier test by 38 in VN."}, "notes": ["The spectrum is that of independent particles, without local fields or spin–orbit coupling. The free electrons' damping isn't calculated, but taken as 0.1 eV. The transitions between bands are smeared by 0.1 eV, and their lifetimes, which would smooth peaks and dips, are left out.", "A reflectance is a flat surface's at normal incidence, and the colour is that of its mirror reflection in daylight. They and ε are means over polarisations. The film is free-standing and has that mean ε, and the sunlight is AM1.5G. The sphere is far smaller than the wavelength, and a value for a range is a mean over photon energy.", "The lowest plasmon is taken as the first energy at which ε₁ rises through zero with an ε₂ under 2, or under 5 if that zero is sharp. The strongest peak of energy loss can lie far higher. Over 8 eV ε₁ often grazes zero, so the plasmon can be many eV wide, and another zero could have counted. Its energy hasn't been tested against measurement."], "structure": {"cell": {"a": 4.014, "b": 9.84, "c": 6.779}, "sites": [["Lu", "4c", 0, 0.0634, 0.25], ["Ni", "4c", 0, 0.786, 0.25], ["Al", "8f", 0, 0.3467, 0.0536]], "relaxed_in": "r²SCAN", "starting_structure": "a calculated one from the Materials Project"}, "values": {"unscreened_plasma_energy_of_free_electrons_eV": 4.17, "least_unscreened_plasma_energy_over_polarisations_eV": 3.26, "polarisation_of_plasmon_and_onset": "along a", "lowest_plasmon_eV": 15.64, "interband_onset_eV": null, "reflectance_percent": {"450 nm": 55, "550 nm": 53, "633 nm": 57, "650 nm": 58}, "permittivity_at_633_nm": {"ε1": -2.4, "ε2": 21}, "interband_ε2": {"0.5 eV": 37, "0.75 eV": 29, "1 eV": 16, "1.25 eV": 25, "1.5 eV": 36, "2 eV": 21, "3 eV": 12, "5 eV": 8.5}, "plasmonic_quality_−ε1/ε2_at_633_nm": 0.11, "colour_CIELAB": {"L*": 79, "a*": 3, "b*": 0, "C*": 3}, "sunlight_absorbed_by_an_opaque_piece_percent": 42, "daylight_through_a_10_nm_film_percent": 23, "width_of_hyperbolic_range_eV": 0.0, "absorption_of_a_small_sphere_in_water_um2_per_um3": {"400 to 700 nm": 17, "700 to 1350 nm": 4.6}, "mean_interband_ε2_from_800_to_2500_nm": 28}, "ground_state": {"method": "r²SCAN", "program": "dft", "energy_above_hull_meV_per_atom": 0, "magnetic_order": "none"}, "notes_on_the_results": {"notes": ["The free electrons' plasma energy is 4.17 eV (5.1 along a, 4.0 along b and 3.3 along c). The plasmon is given for light polarised along a, where the crystal conducts best. That polarisation's ε₁ first rises through zero at 1.13 eV, but with an ε₂ of 14 that is too damped to count as a plasmon. The lowest zero that is sharp, or has little loss, is the plasmon at 15.64 eV.", "Up to 8 eV, the mean ε₂ of the transitions between bands has a local peak of 40 at 1.4 eV. For light polarised along a, the ε₂ of the transitions between bands is already over 1 at 0.3 eV, the lowest energy that is looked at, so no onset is given. A clear window, in which it stays under 1 just above the plasmon, is looked for only where the plasmon lies under 5 eV.", "At 633 nm, by axis, ε is −6.6 + 18i along a, −2.6 + 26i along b and 1.9 + 20i along c. Depending on the polarisation, it reflects 60% along a, 59% along b and 52% along c, a contrast of 8 points.", "Between 0.5 and 5 eV, a small sphere of it in water absorbs with its most prominent peak at 3.16 eV, where its cross-section for each volume is 32 μm² per μm³ and ε is −1.7 + 7.1i for the polarisation that absorbs most. By 5 eV that cross-section has risen further, to 60. The sphere's plasmon needs ε₁ near −3.5 and a small ε₂.", "From 2.90 eV to 3.93 eV, ε₁ is negative for one polarisation and positive for another, and that is the widest of several such stretches. But to count as hyperbolic it has to be larger in size than ε₂ in both, and no such range is 0.05 eV wide. Within that stretch it comes nearest at 3.52 eV, where ε is 2.0 + 11i along a, 2.8 + 9.4i along b and −5.5 + 13i along c."]}, "run_times": {"this_property": ["r²SCAN single point with independent-particle optics (8 atoms, 540 k-points, 61 empty bands): 41 min on 4 vCPUs (AMD EPYC)."]}}